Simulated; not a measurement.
{"formula": "CoRh2O4", "space_group": "Fd-3m", "property": "phonon spectrum", "method": {"name": "harmonic phonons by finite displacements in r²SCAN+U", "program": "The DFT code for the forces and phonopy 4.13 for the interpolation, with our own scripts for the force constants and sums", "known_error": "In our tests of r²SCAN on magnetic insulators, mostly with a U, the highest optical frequency at Γ, without any longitudinal shift, was typically 1% from the measured one and at worst 35% (17 crystals), and the entropy, which lacks the spins' part, up to 22% too low (4)."}, "notes": ["The force constants are from frozen waves at 3 distinct wavevectors, on a superlattice that is at least 12 Å across.", "The LO–TO splitting is from Born charges and ε∞ found by perturbation theory with PBEsol+U, on the crystal as relaxed in PBEsol+U, with a U of 3.32 eV on Co, so the longitudinal modes and the highest frequency are less sure than the rest.", "The sums over the modes are given whether or not the crystal survives to each temperature, and leave out anharmonicity, thermal expansion and the spins' part.", "An instability between the calculated wavevectors could be missed, as could a weak one to a uniform strain.", "The Debye temperature is that of a Debye spectrum with the same mean frequency, and can lie far from the usual one, which rests on the sound waves.", "The dispersion's lines are in the reciprocal axes of the conventional cell, and run from Γ up to the wave that doubles the primitive cell. A point with * is interpolated, which is least sure for the lowest branches, and can make a real mode imaginary. At ζ = 0 the longitudinal modes have their shift for that direction.", "The remaining notes are on the crystal's structure and ground state.", "In our tests on oxides, the gap in r²SCAN with a U missed measured ones by 0.5 eV on average, and was about as often too wide as too narrow.", "r²SCAN+U can choose the wrong magnetic order, or give one to a crystal that really has none."], "structure": {"origin_choice": 2, "cell": {"a": 8.528}, "sites": [["Co", "8a", 0.125, 0.125, 0.125], ["Rh", "16d", 0.5, 0.5, 0.5], ["O", "32e", 0.26, 0.26, 0.26]], "relaxed_in": "r²SCAN+U (U = 2.3 eV on Co)", "starting_structure": "a calculated one from the Materials Project"}, "values": {"has_imaginary_modes": false, "highest_frequency_cm-1": 624, "optical_frequencies_at_gamma_cm-1": [181, 181, 181, 187, 187, 187, 195, 195, 195, 286, 286, 305, 305, 305, 384, 460, 460, 470, 470, 470, 475, 475, 475, 481, 481, 505, 505, 505, 523, 523, 523, 553, 553, 553, 563, 563, 563, 599, 614], "frequencies_at_zone_boundary_cm-1": {"L": [92, 92, 130, 130, 166, 176, 191, 191, 197, 203, 234, 234, 236, 236, 237, 297, 297, 353, 444, 444, 444, 451, 451, 488, 488, 503, 503, 505, 524, 524, 525, 525, 530, 543, 557, 557, 560, 560, 571, 592, 604, 624], "X": [124, 124, 133, 133, 175, 175, 180, 180, 224, 224, 224, 224, 231, 231, 247, 247, 315, 315, 441, 441, 462, 462, 467, 467, 495, 495, 503, 503, 508, 508, 534, 534, 542, 542, 542, 542, 570, 570, 593, 593, 599, 599]}, "dispersion_cm-1": {"(ζ, 0, 0)": {"ζ = 0": [0, 0, 0, 181, 181, 181, 187, 187, 187, 195, 195, 201, 286, 286, 305, 305, 306, 384, 460, 460, 470, 470, 470, 475, 475, 475, 481, 481, 505, 505, 505, 523, 523, 553, 553, 553, 559, 563, 563, 597, 599, 614], "ζ = 1/2*": [65, 65, 118, 162, 162, 179, 190, 190, 195, 198, 205, 205, 268, 278, 278, 278, 302, 354, 448, 450, 451, 459, 459, 479, 491, 491, 491, 500, 515, 515, 525, 525, 526, 547, 552, 552, 565, 565, 572, 590, 599, 617], "ζ = 1": [124, 124, 133, 133, 175, 175, 180, 180, 224, 224, 224, 224, 231, 231, 247, 247, 315, 315, 441, 441, 462, 462, 467, 467, 495, 495, 503, 503, 508, 508, 534, 534, 542, 542, 542, 542, 570, 570, 593, 593, 599, 599]}, "(ζ, ζ, 0)": {"ζ = 0": [0, 0, 0, 181, 181, 181, 187, 187, 187, 195, 195, 201, 286, 286, 305, 305, 306, 384, 460, 460, 470, 470, 470, 475, 475, 475, 481, 481, 505, 505, 505, 523, 523, 553, 553, 553, 559, 563, 563, 597, 599, 614], "ζ = 1/2*": [87, 92, 139, 148, 174, 174, 177, 193, 195, 196, 201, 230, 235, 273, 278, 280, 282, 343, 440, 445, 450, 461, 463, 477, 480, 489, 505, 513, 517, 522, 530, 532, 532, 541, 552, 553, 559, 561, 579, 592, 600, 618], "ζ = 1": [124, 124, 133, 133, 175, 175, 180, 180, 224, 224, 224, 224, 231, 231, 247, 247, 315, 315, 441, 441, 462, 462, 467, 467, 495, 495, 503, 503, 508, 508, 534, 534, 542, 542, 542, 542, 570, 570, 593, 593, 599, 599]}, "(ζ, ζ, ζ)": {"ζ = 0": [0, 0, 0, 181, 181, 181, 187, 187, 187, 195, 195, 201, 286, 286, 305, 305, 306, 384, 460, 460, 470, 470, 470, 475, 475, 475, 481, 481, 505, 505, 505, 523, 523, 553, 553, 553, 559, 563, 563, 597, 599, 614], "ζ = 1/4*": [49, 49, 109, 162, 162, 174, 184, 194, 194, 203, 203, 207, 272, 272, 283, 298, 298, 365, 447, 447, 452, 461, 461, 481, 481, 493, 493, 495, 516, 518, 518, 527, 527, 554, 554, 554, 560, 560, 567, 591, 601, 620], "ζ = 1/2": [92, 92, 130, 130, 166, 176, 191, 191, 197, 203, 234, 234, 236, 236, 237, 297, 297, 353, 444, 444, 444, 451, 451, 488, 488, 503, 503, 505, 524, 524, 525, 525, 530, 543, 557, 557, 560, 560, 571, 592, 604, 624]}}, "density_of_states": {"bin_width_cm-1": 40, "percent_of_modes": [0, 1, 3, 5, 13, 8, 6, 4, 2, 0, 1, 13, 13, 18, 9, 3]}, "mean_frequency_cm-1": 386, "mean_frequency_by_element_cm-1": {"Co": 204, "Rh": 261, "O": 493}, "debye_temperature_of_the_mean_frequency_K": 740, "widest_gap_cm-1": 54, "branch_groups": [{"branches": 18, "range_cm-1": [0, 384], "kinetic_energy_percent": {"Rh": 56, "Co": 32, "O": 12}}, {"branches": 24, "range_cm-1": [438, 624], "kinetic_energy_percent": {"O": 91}}], "zero_point_energy_meV_per_atom": 71.7, "vibrational_free_energy_meV_per_atom": {"50 K": 72, "100 K": 71, "200 K": 64, "298 K": 51, "600 K": -26, "1000 K": -182}, "vibrational_entropy_J_per_K_mol_atoms": {"50 K": 0.7, "100 K": 3.2, "200 K": 9.9, "298 K": 16.4, "600 K": 31.1, "1000 K": 43.2}, "isochoric_heat_capacity_J_per_K_mol_atoms": {"50 K": 1.7, "100 K": 6.1, "200 K": 13.8, "298 K": 18.4, "600 K": 23.0, "1000 K": 24.2}, "isochoric_specific_heat_at_298_K_J_per_g_K": 0.392, "mean_on_site_force_constant_N_per_m": {"Co": 166, "Rh": 510, "O": 240}, "rms_displacement_along_one_axis_at_298_K_Å": {"Co": 0.07, "Rh": 0.053, "O": 0.068}, "rms_displacement_along_one_axis_at_0_K_Å": {"Co": 0.04, "Rh": 0.029, "O": 0.05}}, "ground_state": {"method": "r²SCAN+U", "program": "dft", "energy_above_hull_meV_per_atom": 0, "magnetic_order": "antiferromagnetic"}, "notes_on_the_results": {"notes": ["The optical frequencies at Γ are without the shift of the longitudinal modes, which takes none above the highest.", "The zone's boundary is listed only where a wave doubles the cell. The softest mode there has 67% of its kinetic energy on Rh, 21% on O and 12% on Co, and moves the atoms mostly across the wavevector.", "The forces are those of its calculated antiferromagnetic order at 0 K."]}, "run_times": {"this_property": ["r²SCAN+U single point (14 atoms, 6×6×6 k-mesh, spin-polarised): 25 s on 4 vCPUs (AMD EPYC).", "r²SCAN+U single point, 14 runs (spin-polarised): from 31 s (14 atoms, 6×6×6 k-mesh) to 83 s (28 atoms, 108 k-points) on 16 vCPUs (AMD EPYC), summing to 15 min.", "PBEsol+U single point, 6 runs (14 atoms, spin-polarised): from 8 s (4×4×4 k-mesh, light settings) to 24 s (8×8×8 k-mesh) on 4 vCPUs (AMD EPYC), summing to 79 s.", "PBEsol+U search for the lowest filling of the orbitals, 2 runs (14 atoms, 16 k-points, spin-polarised, light settings): 6 to 15 s each on 4 vCPUs (AMD EPYC).", "PBEsol+U relaxation (14 atoms, 5×5×5 k-mesh, spin-polarised, 6 steps): 19 s on 4 vCPUs (AMD EPYC).", "PBEsol+U single point with band energies, 3 runs (14 atoms, 7×7×7 k-mesh, spin-polarised): from 22 s (bands at 11 k-points) to 35 s (bands at 49 k-points) on 4 vCPUs (AMD EPYC), summing to 83 s.", "PBEsol+U DFPT permittivity and Born charges with their ground state (14 atoms, 7×7×7 k-mesh, 8×8×8 k-mesh for the field's response in a reduced basis, spin-polarised): 2.7 min on 16 vCPUs (AMD EPYC).", "phonopy, phonon spectrum and thermal properties from given force constants (14 atoms): 9 s on 4 vCPUs (Intel Xeon).", "phonopy, phonon density of states from given force constants (14 atoms): 5 s on 4 vCPUs (Intel Xeon).", "phonopy, phonon dispersion from given force constants (14 atoms): 3 s on 4 vCPUs (Intel Xeon).", "Together these used 4.9 vCPU-hours."]}}